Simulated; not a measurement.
{"formula": "Sr2HfRuO6", "space_group": "I4/m", "property": "dielectric response", "method": {"name": "PBEsol+U (U = 3.5 eV on Ru) perturbation theory, at 0 K, in its magnetic order and averaged over that order's domains", "program": "dft", "known_error": "In our tests of PBEsol on magnetic insulators, nearly all with a U, the electronic permittivity was typically 17% above the measured one (17 crystals, whose mean errors ran from 5 to 40%), and the static one typically 15% off, mostly too high, and at worst by about 43% (19, many measured at room temperature), but no tested crystal had a moment on a 4d or 5d metal."}, "notes": ["HSE06, or a U, can also open a gap in a crystal that is really a metal, and an insulator's response then doesn't apply to it.", "The indices and the reflectance, at normal incidence, hold well below the gap and above the vibrations, and the polarisability is by Clausius and Mossotti's relation. A single permittivity is a mean over directions, and the single index and the reflectance follow from the mean electronic permittivity. The principal indices are listed lowest first, and the birefringence is their spread.", "Tensors have x along a and y in the plane of a and b.", "The listed frequencies are harmonic, at Γ and transverse, with each degenerate set given once. Stability away from Γ wasn't calculated.", "The static permittivity is for a cell that keeps its shape, so it leaves out any part from a piezoelectric strain.", "The remaining notes are on the crystal's structure and ground state.", "Without a U, r²SCAN can turn an insulating oxide or halide with moments into a metal.", "The magnetic orders were compared without spin–orbit coupling, which is strong on Ru, and can change which is lowest.", "r²SCAN can give a metal moments that are too large, or that the real one lacks, and can choose the wrong order."], "caution": "Some of these results are doubtful; see the notes after them.", "values": {"static_permittivity": 24.4, "electronic_permittivity": 6.51, "ionic_permittivity": 17.9, "refractive_index": 2.55, "principal_refractive_indices": [2.53, 2.53, 2.592], "birefringence": 0.062, "reflectance_below_the_gap": 0.191, "electronic_polarisability_Å3_per_formula_unit": 19.7, "static_permittivity_tensor": [[21.3, 0, 0], [0, 21.3, 0], [0, 0, 30.6]], "electronic_permittivity_tensor": [[6.4, 0, 0], [0, 6.4, 0], [0, 0, 6.72]], "born_charges_e": [{"site": "Sr", "mean": 2.57, "tensor": [[2.56, 0.04, 0], [-0.04, 2.56, 0], [0, 0, 2.57]]}, {"site": "Hf", "mean": 6.71, "tensor": [[6.76, -0.66, 0], [0.66, 6.76, 0], [0, 0, 6.62]]}, {"site": "Ru", "mean": 4.78, "tensor": [[4.89, 0.34, 0], [-0.34, 4.89, 0], [0, 0, 4.56]]}, {"site": "O", "mean": -2.77, "tensor": [[-3.24, -0.82, 1.36], [-0.9, -2.35, 0.84], [1.41, 0.88, -2.72]]}], "infrared_active_frequencies_cm-1": [106, 141, 221, 230, 265, 312, 338, 354, 550, 577], "permittivity_that_each_adds": [4.22, 1.58, 2.0, 3.92, 0.69, 0.17, 0.38, 1.86, 1.2, 1.86], "other_optical_frequencies_cm-1": [56, 110, 152, 212, 350, 387, 544, 812], "highest_polar_longitudinal_frequency_cm-1": 730}, "structure": {"cell": {"a": 5.643, "c": 8.088}, "sites": [["Sr", "4d", 0, 0.5, 0.25], ["Hf", "2a", 0, 0, 0], ["Ru", "2b", 0, 0, 0.5], ["O", "4e", 0, 0, 0.2541], ["O", "8h", 0.2157, 0.2937, 0]], "relaxed_in": "r²SCAN", "starting_structure": "a calculated one, made by putting other elements into a structure from the Materials Project or the Crystallography Open Database and relaxing it with the learned potential PET-OMat"}, "ground_state": {"method": "r²SCAN", "program": "dft", "energy_above_hull_meV_per_atom": 8, "magnetic_order": "ferromagnetic"}, "notes_on_the_results": {"notes": ["Those differ slightly, which adds to the error of any difference between the runs, and can by itself fail a check.", "In r²SCAN the gap is under 0.3 eV, so the crystal was relaxed again in PBEsol+U, with a U of 3.5 eV on Ru. These results are for that crystal, and the structure that is given is the one from which it began. The new cell is 1.2% smaller, with the space group R-3, and its gap on the k-mesh is 0.58 eV. Any axes, sites and symmetries in these results are that group's.", "The k-mesh may be coarse for the vibrations. It wasn't refined further, since a small error in their forces would change the static permittivity by under 4%.", "The least direct gap is only 1.27 eV in PBEsol+U, whose gaps are usually too narrow, so the electronic permittivity and the figures that grow with it may be too large. In our tests r²SCAN's ε∞ was 7% above measurement in GaAs, but 29% in Cu₂O, whose band edge has d states.", "Of the 17.9 that the ions add to the mean permittivity, 4.22 comes from the vibration at 106 cm⁻¹ (kinetic energy 67% Sr and 15% O), 3.92 from that at 230 cm⁻¹ (47% Hf, 32% O and 20% Ru) and 2.00 from that at 221 cm⁻¹ (56% Hf, 30% O and 12% Ru). The polar vibrations' mean frequency, weighted by what each adds and taken over inverse squares, is 171 cm⁻¹.", "The lowest optical vibration's kinetic energy is 86% O and 14% Sr, and the highest one's 100% O.", "The crystal has no gap in r²SCAN, and a separate run found one of 0.78 eV in HSE06. That gap is from a start with the d or f orbitals filled another way, which ends 27 meV per atom below the usual start, with no atom moved. That gap is without spin–orbit coupling, which could narrow or close it. A run from such a start needn't keep the magnetic order.", "With so narrow a gap the electronic permittivity can be far off.", "The remaining notes are on the crystal's structure and ground state.", "The Ru ions lie on a symmetry axis and, by a rough count from the net moment, may have their d level partly filled. Uniform strains that split it led to no clearly lower state, but no run started from a Jahn–Teller distortion that alternates from ion to ion. So r²SCAN could have missed a gap that needs such a distortion, or an order of the orbitals or charges."]}, "run_times": {"this_property": ["PBEsol+U single point, 2 runs (10 atoms, 4×4×4 k-mesh, spin-polarised): 11 to 13 s each on 4 vCPUs (Intel Xeon).", "PBEsol+U search for the lowest filling of the orbitals, 3 runs (10 atoms, 3×3×3 k-mesh, spin-polarised, light settings): 14 s to 2.2 min each on 4 vCPUs (Intel Xeon), summing to 3.1 min.", "PBEsol+U single point, 10 runs (10 atoms, spin-polarised): from 10 s (48 k-points, light settings) to 24 s (4×4×4 k-mesh) on 4 vCPUs (Intel Xeon), summing to 2.9 min.", "PBEsol+U single point (10 atoms, 384 k-points, spin-polarised): 13 s on 16 vCPUs (AMD EPYC).", "PBEsol+U relaxation (10 atoms, 5×5×5 k-mesh, spin-polarised, 10 steps): 73 s on 4 vCPUs (Intel Xeon).", "PBEsol+U relaxation, 3 runs (10 atoms, spin-polarised): from 21 s (7×7×7 k-mesh, 2 steps) to 28 s (150 k-points, 8 steps) on 16 vCPUs, summing to 72 s.", "PBEsol+U single point with band energies, 2 runs (10 atoms, 7×7×7 k-mesh, spin-polarised): 26 s (bands at 97 k-points) and 37 s (bands at 507 k-points) on 16 vCPUs (Intel Xeon).", "PBEsol+U DFPT Γ-point phonons, permittivity and Born charges with their ground state (10 atoms, 6×6×6 k-mesh, further k-points of its own for the field's response, spin-polarised): 4.5 min on 16 vCPUs (Intel Xeon).", "Together these used 2.4 vCPU-hours."]}}